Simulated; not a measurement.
{"material": "amorphous SiO₂/largely crystalline HfO₂ with an oxide layer of 50% Mg and 50% Rb", "family": "dipole layers between amorphous silica and largely crystalline hafnia", "design": {"dopant": "Rb", "codopant": "Mg", "share": 50}, "added_cations_1e14_per_cm2": {"Mg": 3.63, "Rb": 3.63}, "method": "Learned potentials made this structure. NEP89 quenched the two films, and PET-MAD relaxed them, and then, with every mass set to 25 u, melted the middle of the stack at 5000 K, held it at 3200 K for 4.5 ps, cooled it to 1400 K in 9 ps and then to 100 K, and relaxed it. r²SCAN at 500 eV (PAW, Γ point, dipole correction) then relaxed it for up to 12 steps, towards 0.12 eV/Å. Atoms tagged 0 stayed where the potentials put them, and those tagged 2 moved as one body. The undoped stacks' and crystalline oxides' values were calculated beforehand in the DFT code, with the same PAW files. A threshold shift is the vacuum step of a blank, which is the same stack with a layer of HfO₂, less this stack's.", "check_against_measurements": "This method missed its check: for six elements, differences between mean shifts were 0.32 V off, where 0.25 was allowed and predicting no change gives 0.44. That supports a large change's direction, and not its size. The other quantities are unchecked. No measured shift was compared for Rb.", "limits": "There is no silicon channel, gate metal or fixed charge, and the layer was put at the interface by hand. The potentials have no explicit long-range electrostatics. PET-MAD's energies favour large dipoles more than r²SCAN's do, so it probably exaggerates differences between layers. The slab's free faces can set its gap. The melt's height is fixed by an assumed volume for each oxide, which the added thickness mostly repeats.", "note": "This is one small glass. Its step scatters from glass to glass by 0.6 to 1.2 V, depending on the layer, so only the mean of many is a prediction. A state's shares are as the DFT code divides it among the atoms, and another division would give other shares.", "zero_of_the_shifts": "The blank only adds HfO₂ to HfO₂, which should shift nothing, yet its vacuum step lies 0.26 ± 0.05 V from that of the stack with no layer, for an unknown cause. So the zero of these shifts is unsure by about that much, and those from the blank were mostly more negative than the measured ones.", "threshold_shift_of_all_cells_V": {"mean": -1.329, "standard_error": 0.092, "cells": 126, "mean_from_the_stack_with_no_layer": -1.071}, "r2SCAN": {"vacuum_step_hafnia_less_silica_eV": -1.387, "slab_gap_eV": 3.865, "highest_filled_state_shares": {"O": 0.95, "Si": 0.04, "Hf": 0.0, "Mg": 0.01, "Rb": 0.0}, "lowest_empty_state_shares": {"O": 0.4, "Si": 0.0, "Hf": 0.6, "Mg": 0.0, "Rb": 0.01}, "threshold_shift_V": 0.035, "largest_force_left_eV_per_angstrom": 0.103, "dopants": {"Mg": {"effective_coordination_number": 4.56, "oxygen_bond_angstrom": 2.038, "share_of_its_oxygens_on_Si": 0.47, "share_of_its_oxygens_on_Hf": 0.58}, "Rb": {"effective_coordination_number": 6.29, "oxygen_bond_angstrom": 2.996, "share_of_its_oxygens_on_Si": 0.54, "share_of_its_oxygens_on_Hf": 0.54}}, "Si_O_Si_bridges": 44, "oxygens_on_one_Si": 8, "O_O_bonds": 0}, "structure_from_the_learned_potentials": {"cell_angstrom": [10.5, 10.5, 28.0], "elements": "O O O O Si O O Si O Si O Si O O O O O Si Si O O Si Si Si O Si O O O Si O O O Si Si O O O Si O Si O O Si O Si O O Si O O O O O Si O O O O O O Si O Si Si O O O Si O O Si O O Hf O O O O O Hf O Hf Hf O O O Hf Hf O Hf Hf O O Hf Hf O O O O O O O O O Hf O O Hf Hf O O O O O O O Hf O O O Hf Hf Hf O Hf Hf O O O Hf O O O Hf O O O Hf O Hf O Hf O O Mg Mg Rb O O Rb Mg O O O Rb Mg Rb", "tags": "11101010110011101010101001111111010100000111000000000001100111001111000111221212221211212222211111112212122121221211212111211122221221122111212211111111111111", "positions_angstrom": [[1.459, 7.532, 12.28], [7.846, 8.341, 9.481], [8.095, 4.145, 11.276], [5.884, 2.443, 5.318], [3.742, 3.982, 12.813], [0.564, 1.267, 5.234], [6.697, 2.071, 11.936], [8.22, 1.629, 8.119], [8.638, 5.939, 9.228], [4.593, 5.085, 10.032], [4.979, 0.571, 7.084], [3.121, 4.092, 7.501], [6.821, 9.274, 11.667], [3.012, 8.423, 9.374], [0.724, 9.762, 9.454], [8.508, 2.124, 5.079], [9.362, 0.372, 11.097], [9.2, 8.319, 5.696], [1.451, 8.452, 8.861], [8.0, 7.351, 5.09], [5.766, 0.728, 9.747], [5.835, 0.018, 8.337], [7.9, 8.178, 11.092], [1.862, 1.843, 8.596], [3.276, 1.653, 5.45], [4.418, 7.824, 8.838], [7.99, 2.199, 9.652], [3.421, 4.803, 8.944], [10.047, 5.79, 11.498], [0.261, 7.272, 11.297], [7.512, 6.645, 11.51], [0.677, 7.278, 9.699], [7.012, 6.582, 7.367], [8.592, 5.581, 10.815], [3.934, 6.487, 5.988], [5.021, 6.646, 9.81], [9.583, 1.3, 7.315], [5.411, 6.386, 5.294], [4.66, 1.943, 6.268], [0.157, 7.94, 5.046], [6.974, 6.236, 5.766], [5.154, 3.745, 13.54], [3.073, 1.671, 9.694], [7.009, 3.076, 10.704], [1.915, 0.639, 7.504], [9.534, 1.0, 5.712], [1.792, 3.168, 7.633], [2.84, 7.321, 5.129], [8.152, 7.243, 8.327], [7.395, 0.229, 7.93], [2.162, 9.77, 5.243], [4.149, 7.168, 7.43], [7.429, 4.682, 5.447], [3.195, 5.057, 6.213], [1.643, 8.293, 5.626], [4.602, 8.1, 12.616], [5.798, 3.986, 10.065], [9.048, 9.944, 5.445], [7.467, 2.858, 7.36], [9.449, 8.28, 11.606], [4.122, 0.057, 11.736], [5.237, 9.532, 12.409], [4.41, 3.12, 7.358], [1.981, 0.748, 5.859], [3.054, 1.197, 11.269], [0.526, 1.805, 9.52], [5.5, 8.947, 8.533], [3.252, 2.542, 12.206], [7.337, 3.072, 5.752], [9.196, 7.953, 7.299], [1.437, 8.235, 7.223], [0.306, 0.476, 10.48], [5.782, 10.352, 13.689], [0.443, 8.583, 19.215], [2.225, 0.477, 22.526], [0.473, 6.876, 22.95], [0.456, 0.58, 19.185], [2.229, 9.724, 20.941], [2.11, 3.279, 17.196], [5.726, 9.731, 20.938], [9.224, 0.478, 22.524], [5.726, 7.204, 21.139], [9.207, 9.969, 18.704], [5.725, 0.481, 22.522], [0.761, 6.482, 15.71], [7.362, 0.5, 18.473], [5.725, 1.954, 21.132], [0.446, 1.92, 17.694], [7.477, 8.318, 21.422], [7.476, 4.436, 22.895], [5.725, 5.73, 22.526], [0.477, 3.064, 21.424], [3.977, 4.435, 22.898], [0.471, 3.28, 19.306], [7.408, 7.176, 17.862], [3.846, 2.082, 17.205], [9.085, 8.487, 17.271], [5.666, 6.029, 17.54], [5.703, 2.988, 17.363], [7.355, 1.986, 15.178], [0.476, 4.434, 22.895], [9.226, 7.199, 21.129], [2.081, 0.736, 17.189], [7.479, 6.878, 22.948], [7.492, 8.56, 19.346], [7.476, 3.068, 21.421], [2.226, 7.196, 21.135], [2.145, 8.446, 17.284], [3.974, 8.316, 21.425], [9.186, 4.6, 18.753], [7.476, 9.686, 22.896], [0.474, 9.683, 22.892], [7.541, 3.269, 19.26], [2.226, 1.947, 21.134], [4.196, 0.587, 18.538], [3.957, 8.553, 19.238], [3.974, 6.876, 22.954], [5.876, 4.375, 18.796], [9.227, 1.95, 21.134], [4.297, 1.632, 15.368], [3.95, 3.55, 19.239], [2.124, 4.534, 18.822], [3.975, 3.067, 21.423], [4.06, 7.449, 17.253], [8.909, 5.99, 17.177], [2.167, 9.84, 18.748], [2.225, 5.727, 22.527], [5.725, 4.482, 20.94], [3.975, 1.627, 22.95], [3.977, 9.685, 22.899], [5.843, 1.866, 14.058], [7.475, 1.628, 22.947], [9.223, 9.727, 20.938], [9.531, 0.662, 17.062], [5.77, 9.887, 18.848], [9.227, 4.476, 20.937], [0.476, 1.625, 22.953], [2.957, 5.799, 17.569], [0.268, 7.252, 17.392], [0.461, 5.776, 18.775], [9.225, 5.73, 22.521], [2.779, 4.919, 13.712], [0.477, 8.313, 21.421], [2.228, 4.476, 20.942], [9.377, 3.266, 17.25], [3.162, 6.791, 12.618], [2.491, 5.727, 15.482], [2.562, 9.737, 14.599], [1.558, 0.592, 11.585], [3.825, 7.178, 15.358], [8.704, 10.039, 14.62], [7.672, 2.067, 17.172], [3.925, 5.09, 11.542], [5.858, 8.602, 17.266], [7.492, 5.767, 19.257], [6.14, 6.283, 14.16], [7.435, 0.544, 10.819], [9.656, 4.503, 14.638]]}, "structure_after_r2SCAN": {"cell_angstrom": [10.5, 10.5, 28.0], "elements": "O O O O Si O O Si O Si O Si O O O O O Si Si O O Si Si Si O Si O O O Si O O O Si Si O O O Si O Si O O Si O Si O O Si O O O O O Si O O O O O O Si O Si Si O O O Si O O Si O O Hf O O O O O Hf O Hf Hf O O O Hf Hf O Hf Hf O O Hf Hf O O O O O O O O O Hf O O Hf Hf O O O O O O O Hf O O O Hf Hf Hf O Hf Hf O O O Hf O O O Hf O O O Hf O Hf O Hf O O Mg Mg Rb O O Rb Mg O O O Rb Mg Rb", "tags": "11101010110011101010101001111111010100000111000000000001100111001111000111221212221211212222211111112212122121221211212111211122221221122111212211111111111111", "positions_angstrom": [[1.518, 7.539, 12.28], [7.873, 8.348, 9.467], [8.136, 4.152, 11.238], [5.884, 2.443, 5.318], [3.698, 3.92, 12.713], [0.564, 1.267, 5.234], [6.69, 2.105, 11.852], [8.22, 1.629, 8.119], [8.676, 5.937, 9.196], [4.58, 5.117, 10.028], [4.979, 0.571, 7.084], [3.121, 4.092, 7.501], [6.893, 9.271, 11.627], [3.025, 8.486, 9.344], [0.692, 9.757, 9.436], [8.508, 2.124, 5.079], [9.392, 0.399, 11.136], [9.2, 8.319, 5.696], [1.464, 8.463, 8.85], [8.0, 7.351, 5.09], [5.777, 0.753, 9.735], [5.835, 0.018, 8.337], [7.969, 8.177, 11.07], [1.862, 1.843, 8.596], [3.276, 1.653, 5.45], [4.416, 7.84, 8.832], [8.021, 2.209, 9.641], [3.42, 4.808, 8.937], [10.109, 5.778, 11.462], [0.337, 7.261, 11.285], [7.584, 6.645, 11.48], [0.736, 7.265, 9.688], [7.012, 6.582, 7.367], [8.652, 5.584, 10.778], [3.934, 6.487, 5.988], [5.021, 6.667, 9.802], [9.583, 1.3, 7.315], [5.411, 6.386, 5.294], [4.66, 1.943, 6.268], [0.157, 7.94, 5.046], [6.974, 6.236, 5.766], [5.119, 3.811, 13.458], [3.102, 1.629, 9.63], [7.023, 3.12, 10.642], [1.915, 0.639, 7.504], [9.534, 1.0, 5.712], [1.792, 3.168, 7.633], [2.84, 7.321, 5.129], [8.152, 7.243, 8.327], [7.395, 0.229, 7.93], [2.162, 9.77, 5.243], [4.149, 7.168, 7.43], [7.429, 4.682, 5.447], [3.195, 5.057, 6.213], [1.643, 8.293, 5.626], [4.702, 8.033, 12.556], [5.821, 4.043, 10.027], [9.048, 9.944, 5.445], [7.467, 2.858, 7.36], [9.52, 8.274, 11.572], [4.135, -0.07, 11.62], [5.286, 9.474, 12.339], [4.41, 3.12, 7.358], [1.981, 0.748, 5.859], [3.121, 1.116, 11.179], [0.537, 1.813, 9.533], [5.515, 8.951, 8.536], [3.4, 2.432, 12.104], [7.337, 3.072, 5.752], [9.196, 7.953, 7.299], [1.437, 8.235, 7.223], [0.323, 0.471, 10.473], [5.805, 10.364, 13.569], [0.368, 8.612, 18.714], [2.123, 0.506, 22.025], [0.371, 6.904, 22.45], [0.358, 0.616, 18.707], [2.127, 9.752, 20.441], [2.022, 3.46, 16.641], [5.624, 9.76, 20.438], [9.122, 0.507, 22.023], [5.624, 7.233, 20.638], [9.115, 10.001, 18.216], [5.623, 0.51, 22.022], [0.751, 6.328, 15.383], [7.263, 0.537, 18.036], [5.623, 1.983, 20.632], [0.342, 1.971, 17.221], [7.375, 8.346, 20.921], [7.374, 4.464, 22.394], [5.623, 5.759, 22.026], [0.375, 3.092, 20.923], [3.875, 4.463, 22.398], [0.378, 3.308, 18.821], [7.307, 7.227, 17.365], [3.729, 2.152, 16.804], [9.0, 8.545, 16.768], [5.586, 6.086, 17.013], [5.582, 3.083, 16.872], [7.352, 2.037, 14.87], [0.374, 4.462, 22.395], [9.124, 7.228, 20.629], [1.984, 0.842, 16.739], [7.377, 6.906, 22.448], [7.385, 8.594, 18.845], [7.374, 3.096, 20.921], [2.124, 7.225, 20.635], [2.069, 8.53, 16.748], [3.872, 8.344, 20.925], [9.081, 4.661, 18.259], [7.374, 9.714, 22.396], [0.372, 9.712, 22.392], [7.426, 3.319, 18.738], [2.124, 1.975, 20.634], [4.084, 0.618, 18.092], [3.862, 8.58, 18.732], [3.872, 6.905, 22.453], [5.755, 4.45, 18.295], [9.125, 1.978, 20.634], [4.175, 1.603, 15.023], [3.832, 3.545, 18.748], [2.004, 4.587, 18.39], [3.873, 3.096, 20.923], [3.959, 7.508, 16.716], [8.818, 6.051, 16.704], [2.082, 9.885, 18.257], [2.123, 5.756, 22.027], [5.623, 4.511, 20.44], [3.873, 1.655, 22.449], [3.875, 9.714, 22.398], [5.803, 1.898, 13.836], [7.372, 1.657, 22.447], [9.121, 9.756, 20.438], [9.436, 0.723, 16.607], [5.667, 9.917, 18.35], [9.124, 4.505, 20.437], [0.374, 1.653, 22.453], [2.957, 5.91, 17.341], [0.172, 7.27, 16.92], [0.351, 5.819, 18.328], [9.123, 5.758, 22.021], [2.558, 4.62, 13.578], [0.374, 8.342, 20.92], [2.126, 4.504, 20.442], [9.31, 3.337, 16.776], [3.188, 6.804, 12.882], [2.4, 5.357, 15.358], [2.38, 9.86, 14.169], [1.604, 0.568, 11.542], [3.649, 6.932, 14.882], [8.687, 10.132, 14.18], [7.599, 2.143, 16.818], [3.894, 5.08, 11.516], [5.744, 8.656, 16.743], [7.381, 5.819, 18.758], [6.318, 6.142, 14.015], [7.456, 0.558, 10.788], [9.855, 4.298, 14.054]]}, "run_times": ["melt and quench of 2 cells with the learned potential PET-MAD, 64 runs (158 atoms): 4,064 to 5,571 s each on 4 vCPUs (AMD EPYC).", "r²SCAN relaxation, 126 runs (158 atoms): 115 to 1,168 s each on 16 vCPUs (AMD EPYC, Intel Xeon).", "HSE06 single point, 4 runs (158 atoms): 514 to 966 s each on 16 vCPUs (AMD EPYC, Intel Xeon)."]}